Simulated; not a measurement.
{"formula": "SbPO4", "space_group": "Pnma", "property": "electric field gradients and quadrupole couplings", "method": {"name": "r²SCAN+rVV10", "program": "dft", "known_error": "In our tests on 74 crystals, 83 quadrupole couplings of various elements lay typically 10% from the measured ones, and within 25% four times in five, though small ones can be far off."}, "notes": ["The gradients are for atoms at rest. Vzz is the tensor's principal value of largest size. A coupling is the size of eQVzz/h, for the isotope's tabulated quadrupole moment Q (Stone, IAEA, INDC(NDS)-0833, 2021). A site's number counts its element's sites in the structure's order.", "Spin–orbit coupling is left out, which can move the gradients at and beside Sb. In our tests it moved some heavy elements' by next to nothing, and Bi's in Bi₂Se₃ by over half.", "The remaining notes are on the crystal's structure and ground state.", "The gap in r²SCAN+rVV10 is typically 20 to 30% too narrow, by our tests."], "caution": "Some of these results are doubtful; see the notes after them.", "values": {"sites": {"Sb": {"Vzz_1e21_V_per_m2": -30.8, "asymmetry": 0.06, "Vzz_axis": "at 40° to its shortest bond (to O)", "isotope": "121Sb", "quadrupole_coupling_size_MHz": 404, "highest_NQR_line_MHz": 121}, "P": {"Vzz_1e21_V_per_m2": -1.51, "asymmetry": 0.78}, "O1": {"Vzz_1e21_V_per_m2": 10.0, "asymmetry": 0.83, "isotope": "17O", "quadrupole_coupling_size_MHz": 6.2, "highest_NQR_line_MHz": 1.69}, "O2": {"Vzz_1e21_V_per_m2": 11.4, "asymmetry": 0.61, "isotope": "17O", "quadrupole_coupling_size_MHz": 7.03, "highest_NQR_line_MHz": 1.98}, "O3": {"Vzz_1e21_V_per_m2": 8.97, "asymmetry": 0.6, "isotope": "17O", "quadrupole_coupling_size_MHz": 5.55, "highest_NQR_line_MHz": 1.57}}}, "structure": {"cell": {"a": 9.397, "b": 6.722, "c": 5.084}, "sites": [["Sb", "4c", 0.157, 0.25, 0.3353], ["P", "4c", 0.3884, 0.25, 0.8015], ["O", "4c", 0.0529, 0.25, 0.6938], ["O", "4c", 0.3493, 0.25, 0.5046], ["O", "8d", 0.1711, 0.5673, 0.4435]], "relaxed_in": "r²SCAN+rVV10", "starting_structure": "a calculated one from the Materials Project"}, "ground_state": {"method": "r²SCAN+rVV10", "program": "dft", "energy_above_hull_meV_per_atom": 6, "magnetic_order": "none"}, "notes_on_the_results": {"notes": ["Among the atoms of Sb, Vzz lies along 2 different directions.", "By Löwdin's projections, Sb's p orbital along the axis of Vzz holds 0.72 electrons, and the two across it 0.48 each on average. These counts move charge from anions to cations, so they compare only between sites with like neighbours, and to about 0.03 electron. In our tests such counts followed large changes of a gradient, but not always those of about 10%.", "Where the asymmetry is near 1, Vzz's sign and axis say little.", "The remaining notes are on the crystal's structure and ground state.", "The crystal's relaxation moved far from the starting structure.", "The crystal's strongest bonds, judged by their lengths, formed layers before its relaxation, and now form a three-dimensional network.", "The crystal lies 6 meV per atom above another structure of this formula, one from the Materials Project in space group P2_1/m, whose strongest bonds, judged by their lengths, form layers."]}, "run_times": {"this_property": ["r²SCAN+rVV10 single point with electric field gradients (24 atoms, 120 k-points): 13 s on 16 vCPUs (Intel Xeon).", "r²SCAN+rVV10 single point (24 atoms, 120 k-points): 15 s on 16 vCPUs (Intel Xeon).", "Together these used 7.5 vCPU-minutes."]}}